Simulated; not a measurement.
{"formula": "SnGeSe3", "space_group": "P-31m", "property": "band gap", "method": {"name": "HSE06, without phonons or spin–orbit coupling, but for the values that name the coupling", "program": "dft", "known_error": "In our tests HSE06 closed several narrow gaps, of up to 0.3 eV, and an optical one of 0.75 eV. A zero can also be false where the real crystal has a lower symmetry."}, "notes": ["The calculation keeps the crystal's symmetry, so it could miss a gap that needs orbitals or charges to order, or atoms to pair."], "values": {"band_gap_eV": 0.0, "band_gap_with_spin_orbit_eV": 0.0}, "structure": {"cell": {"a": 6.667, "c": 6.753}, "sites": [["Sn", "2c", "1/3", "2/3", 0], ["Ge", "2e", 0, 0, 0.1772], ["Se", "6k", 0.3392, 0, 0.2771]], "relaxed_in": "r²SCAN+rVV10", "starting_structure": "a calculated one from the Alexandria database"}, "ground_state": {"method": "r²SCAN+rVV10", "program": "dft", "energy_above_hull_meV_per_atom": 28, "band_gap_eV": 0.0, "band_gap_with_spin_orbit_eV": 0.0, "magnetic_order": "none"}, "notes_on_the_results": {"notes": ["When HSE06 is made self-consistent with spin–orbit coupling, there is still no gap.", "The remaining notes are on the crystal's structure and ground state.", "Another structure of this formula, one built by analogy with a form of SnGeS₃, in space group P2_1/c, lies 21 meV per atom below the crystal."]}, "run_times": {"this_property": ["HSE06 single point with band energies (10 atoms, 4×4×4 k-mesh, bands at 5 k-points): 34 s on 16 vCPUs (AMD EPYC).", "r²SCAN+SOC single point with band energies (10 atoms, 5×5×5 k-mesh, with a search for the band edges over many further k-points): 13 s on 16 vCPUs (AMD EPYC).", "HSE06+SOC single point with band energies (10 atoms, 4×4×4 k-mesh, bands at 1 k-point): 2.6 min on 32 vCPUs (AMD EPYC).", "r²SCAN single point, 2 runs (10 atoms): 7 s (4×4×4 k-mesh) and 20 s (8×8×8 k-mesh) on 4 vCPUs (AMD EPYC).", "r²SCAN single point with band energies (10 atoms, 6×6×6 k-mesh, bands at 116 k-points): 12 s on 16 vCPUs (AMD EPYC).", "Together these used 1.7 vCPU-hours."]}}